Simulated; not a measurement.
{"formula": "GdNpO4", "space_group": "P4/mmm", "property": "magnetic ground state among collinear orders", "method": {"name": "r²SCAN+U (U = 1 eV on Np)", "program": "dft", "known_error": "Our tests don't give its error for the magnetic order of a compound of Np or Pu, and it can choose the wrong order, or give one to a crystal that really has none."}, "notes": ["The moments are spins alone, and a site's is that within a sphere whose radius is about 0.4 of its atom's shortest bond.", "The values with spin–orbit coupling rest on a further run, with no atom moved and the spins started along c. All the others leave it out. A small change in an actinide's spin doesn't show that the coupling matters little.", "The moments on neptunium are the spins alone, without the orbital moment, which opposes the spin and is usually as large or larger. The real moments on neptunium, and their order, may be quite different, or they may vanish.", "With spin–orbit coupling a gap in r²SCAN+U is usually too narrow, so it needn't be nearer the real one than the gap without."], "caution": "Some of these results are doubtful; see the notes after them.", "values": {"magnetic_order": "ferromagnetic", "kind_of_order_is_decided_in_this_method": true, "net_moment_μB_per_formula_unit": 9.0, "magnetisation_T": 1.36, "site_moments_μB": {"Gd": 6.87, "Np": 1.94, "O": -0.05}, "with_spin_orbit": {"sizes_of_spin_moments_μB": {"Gd": 6.84, "Np": 1.81}, "net_spin_moment_μB_per_formula_unit": 8.85}, "without_it_on_the_same_k_points": {"sizes_of_spin_moments_μB": {"Gd": 6.87, "Np": 1.94}, "net_spin_moment_μB_per_formula_unit": 9.0}, "list_of_orders": [{"order": "parallel spins", "energy_meV_per_magnetic_atom": 0}, {"order": "spins opposed in none of the Np–Np pairs at 3.78 Å, all at 5.40 Å and half of the Gd–Np pairs at 3.80 Å", "energy_meV_per_magnetic_atom": 1.7}, {"order": "Gd opposed to Np (spins opposed in none of the Np–Np pairs at 3.78 Å, none at 5.40 Å and all of the Gd–Np pairs at 3.80 Å)", "energy_meV_per_magnetic_atom": 3.2}, {"order": "spins opposed in all of the Np–Np pairs at 3.78 Å, none at 5.40 Å and half of the Gd–Np pairs at 3.80 Å", "energy_meV_per_magnetic_atom": 23}]}, "structure": {"cell": {"a": 3.78, "c": 5.404}, "sites": [["Gd", "1a", 0, 0, 0], ["Np", "1d", 0.5, 0.5, 0.5], ["O", "4i", 0, 0.5, 0.2655]], "relaxed_in": "r²SCAN+U (U = 1 eV on Np)", "starting_structure": "a calculated one, made by putting other elements into a structure from the Materials Project or the Crystallography Open Database and relaxing it with the learned potential PET-OMat"}, "ground_state": {"method": "r²SCAN+U", "program": "dft", "energy_above_hull_meV_per_atom": 7}, "notes_on_the_results": {"notes": ["By their coarse meshes of k-points, the list's energies can be several meV off.", "This is the lowest state found from nine collinear starts. The list's distances and energies, per Gd or Np atom, are from rougher runs with fewer k-points, on the structure relaxed from parallel spins. With the full k-points, and relaxed only where that promised a gain, the best other state lies 1.7 meV per Gd or Np atom higher. The list leaves out further states, from +6.6 up.", "The electrons with a U may settle in several states, and this is the lowest that a search found in this cell."]}}